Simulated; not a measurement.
{"formula": "Au4GeBi2", "space_group": "P2_1/m", "property": "relaxed structure and formation energy", "method": {"name": "r²SCAN", "program": "dft", "known_error": "On compounds other than oxides and halides in our tests, it missed measured formation enthalpies by 0.06 eV per atom and volumes by 1.6% on average. Its competing phases and elements may have used any of our builds. Put on one zero, their energies agreed within 0.13 meV per atom in nine of ten, but about one magnetic run in fifty ended in another state."}, "notes": ["DFT took every step of the relaxation. No distortion of lower symmetry was looked for, except any that an order of spins or orbitals brings, so the crystal may be unstable against one.", "The values with spin–orbit coupling rest on a further run, with no atom moved. All the others leave it out. In our tests on four compounds of Pb, formation energies lay 0.12 eV per atom below measured enthalpies on average without the coupling, and 0.03 below with it.", "The hull is built from a list of measured and predicted phases of these elements, in the same method. Most of those were relaxed by a learned potential and then loosely by DFT, which in a few left the potential's cell as it was.", "In our tests the cohesive energies of 22 transition metals missed by 0.4 eV per atom on average, and a compound carries its elements' errors in proportion.", "Without spin–orbit coupling, which lowers free atoms of Tl, Pb, Bi and Po, the cohesive energy is too high.", "The states at the Fermi level are averaged over about 0.1 eV.", "A label such as Au1 counts that element's sites, in the structure's order.", "The formation energy is relative to fcc Au, diamond Ge and rhombohedral Bi.", "Our list of phases has no other structure of this formula, so none was compared."], "caution": "Some of these results are doubtful; see the notes after them.", "values": {"formation_energy_eV_per_atom": 0.059, "energy_above_hull_meV_per_atom": 66, "cohesive_energy_eV_per_atom": 3.1, "band_gap_eV": 0.0, "states_at_fermi_level_per_eV_per_atom": 0.36, "unenhanced_sommerfeld_coefficient_mJ_per_K2_per_mol_of_atoms": 0.84, "density_g_per_cm3": 13.21, "volume_Å3_per_atom": 22.96, "magnetic_order": "none", "formation_energy_with_spin_orbit_eV_per_atom": 0.082, "band_gap_with_spin_orbit_eV": 0.0, "states_at_fermi_level_with_spin_orbit_per_eV_per_atom": 0.38, "dimensions_of_bonding": 3, "is_polar": false, "nearest_neighbours_Å": {"Au–Ge": 2.49, "Au–Bi": 2.86}, "neighbours": {"Au1": "1 Ge at 2.53 Å, 3 Au (1 at 2.82 and 2 at 2.91 Å) and 4 Bi (1 at 2.86, 1 at 3.11 and 2 at 3.50 Å)", "Au2": "1 Ge at 2.54 Å, 3 Au (1 at 2.82 and 2 at 2.86 Å) and 4 Bi (1 at 2.89, 1 at 2.90 and 2 at 3.34 Å)", "Au3": "1 Ge at 2.49 Å, 3 Au (2 at 2.86 and 1 at 2.91 Å) and 3 Bi (1 at 2.92, 1 at 2.97 and 1 at 3.22 Å)", "Ge": "4 Au (2 at 2.49, 1 at 2.53 and 1 at 2.54 Å) and 1 Bi at 3.20 Å", "Bi1": "6 Au (4 at 2.86 to 2.97 and 2 at 3.34 Å) and 1 Ge at 3.20 Å", "Bi2": "8 Au at 2.89 to 3.50 Å"}, "shortest_distances_of_other_pairs_Å": {"Bi–Bi": 3.59}, "lowest_mixture_of_other_formulas": [{"formula": "AuBi", "space_group": "P6_3/mmc", "share_of_atoms": 0.571, "formation_energy_eV_per_atom": -0.012, "structure_is_from": "Alexandria"}, {"formula": "Au", "share_of_atoms": 0.286}, {"formula": "Ge", "share_of_atoms": 0.143}], "energy_above_that_mixture_meV_per_atom": 66}, "structure": {"cell": {"a": 7.147, "b": 6.674, "c": 6.88, "beta": 101.55}, "sites": [["Au", "2e", 0.0247, 0.25, 0.354], ["Au", "2e", 0.637, 0.25, 0.3841], ["Au", "4f", 0.2562, 0.5357, 0.9367], ["Ge", "2e", 0.3012, 0.25, 0.1751], ["Bi", "2e", 0.3688, 0.25, 0.6498], ["Bi", "2e", 0.8995, 0.25, 0.762]], "relaxed_in": "r²SCAN", "before_relaxation": {"source": "a calculated one from the Alexandria database", "space_group": "P2_1/m", "cell": {"a": 6.793, "b": 6.162, "c": 7.923, "beta": 102.03}, "sites": [["Au", "2e", 0.0476, 0.25, 0.2825], ["Au", "2e", 0.7089, 0.25, 0.4396], ["Au", "4f", 0.2887, 0.5079, 0.9061], ["Ge", "2e", 0.3858, 0.25, 0.171], ["Bi", "2e", 0.3493, 0.25, 0.5862], ["Bi", "2e", 0.8949, 0.25, 0.8121]]}}, "notes_on_the_results": {"notes": ["The crystal's relaxation moved far from the starting structure.", "Started from a learned potential's guess instead, DFT relaxes the crystal into another form, which isn't clearly lower.", "No lower state came from starting with parallel spins."]}, "run_times": {"relaxation_and_ground_state": ["The learned potential PET-MAD, first guess at the structure, which DFT may not use (14 atoms): 10 s on 4 vCPUs (AMD EPYC).", "r²SCAN single point, 5 runs (14 atoms): from 15 s (96 k-points, light settings) to 37 s (36 k-points, spin-polarised) on 4 vCPUs, summing to 2.2 min.", "r²SCAN single point, 12 runs: from 7 s (14 atoms, 96 k-points, spin-polarised, light settings) to 38 s (28 atoms, 48 k-points, spin-polarised, light settings) on 16 vCPUs, summing to 3.7 min.", "r²SCAN relaxation, 7 runs (14 atoms): from 15 s (48 k-points, 6 steps) to 62 s (280 k-points, 7 steps) on 16 vCPUs, summing to 4.7 min.", "r²SCAN single point with band energies (14 atoms, 144 k-points, bands at 220 k-points): 52 s on 16 vCPUs (Intel Xeon).", "r²SCAN single point with density of states (14 atoms, 64 k-points, 512-point k-mesh for the density of states): 21 s on 16 vCPUs (Intel Xeon).", "r²SCAN+SOC single point with density of states (14 atoms, 64 k-points, 512-point k-mesh for the density of states): 81 s on 16 vCPUs (Intel Xeon).", "Together these used 3.1 vCPU-hours."]}}